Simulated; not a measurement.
{"material": "Cd₀.₄₃₇₅Mg₀.₅₆₂₅S₀.₂₅Se₀.₇₅/In₀.₅₆₂₅Al₀.₄₃₇₅As on InP(110)", "family": "junctions between semiconductors of different families", "design": {"substrate": "InP", "face": "110", "first": "Cd0.4375Mg0.5625S0.25Se0.75", "second": "In0.5625Al0.4375As"}, "junction": "Cd₀.₄₃₇₅Mg₀.₅₆₂₅S₀.₂₅Se₀.₇₅/In₀.₅₆₂₅Al₀.₄₃₇₅As on InP(110)", "substrate": "InP", "face": "110", "method": "VASP. Each layer is strained to the substrate's lattice and relaxed in r²SCAN+rVV10. Its band edges are HSE06's, plus the shift that spin–orbit coupling gives the valence edge in r²SCAN. A superlattice of the two, relaxed in r²SCAN, lines them up. An alloy's conduction edge is the centre of its lowest unfolded valley. Its valence edge comes from the centre of its cell's three top levels, split again by the standard three-band formula, with its parents' calculated splitting under this strain and the cell's own strength of spin–orbit coupling.", "check_against_measurements": {"summary": "Against 14 measured junctions between families, the barrier for holes missed by 0.38 eV on average and by up to 0.75. Ten have germanium or its tin alloy as one side, six of them from one laboratory, and all ten steps came out too large in size. Only two join a III–V to a II–VI, and both came out about 0.2 eV too small. The other two, with silicon and copper chloride, came out 0.6 eV too small, and silicon-rich layers were left out of these rules after that was seen. Ten were measured on (001), where the offset depends on the interface's make-up, and all were calculated on (110). Barriers for electrons missed by 0.34 on average, their changes were no better than predicting none, and the gaps weren't scored.", "properties": {"barrier for holes": {"bar": "missed, with values 0.38 eV off on average against a bar of 0.34, though its error in a change is 0.17 where predicting no change has 0.49", "least_change_taken_as_resolved": "0.65 eV"}}, "failed": {"barrier for electrons": "an error in a change of 0.34 eV, against a bar of 0.17 and 0.33 for predicting no change"}}, "limits": "The atoms are at rest and the interfaces abrupt. Each layer is taken as coherent and uniform, whether or not it could be grown so. This method's gaps are mostly too small, by up to about 0.3 eV in cubic III–V compounds, 0.5 in cubic II–VI ones and 0.9 in ZnO, so it can close a narrow gap that is really open. Real interfaces between families mix and dope each other, which is left out. Against the centre of the top levels in cells of 256 atoms, in r²SCAN without spin–orbit coupling, an alloy's valence edge was mostly within 0.04 eV, but up to 0.12 too low in alloys of very unlike anions, whose highest, partly localised level lay up to 0.18 above it. The small cell also mixes the valleys, so the conduction edge can lie 0.3 eV above the cell's lowest level, and is then uncertain by about 0.1.", "definition": "A barrier is the step in energy that a carrier meets in passing from the first layer into the second, as the mean of the superlattice's two interfaces. For electrons it is the second layer's conduction edge less the first's, and for holes the first layer's valence edge less the second's.", "barriers_eV": {"HSE06": {"electrons": 0.017, "holes": -1.275}, "HSE06 with spin–orbit coupling": {"electrons": 0.017, "holes": -1.291}}, "alignment_as_calculated": "of type II, with electrons in the first layer and holes in the second, whose edges lie 1.28 eV apart, though its smaller barrier is near enough to zero for the method's error to change the type", "first_layer": {"material": "Cd0.4375Mg0.5625S0.25Se0.75", "cell": "one special quasirandom structure of 32 atoms", "unstrained_a_by_Vegards_law_A": 5.945, "mean_strain_in_plane_percent": -1.01, "strain_along_growth_axis_percent": 0.96, "mean_tensile_stress_in_plane_GPa": -0.7, "mean_bond_lengths_A": {"Cd–S": 2.555, "Cd–Se": 2.634, "Mg–S": 2.452, "Mg–Se": 2.557}, "band_gap_eV": {"HSE06": 2.655, "HSE06 with spin–orbit coupling": 2.573}, "HSE06_valleys_above_conduction_edge_eV": {"Γ": [0.0], "X": [1.47, 1.46, 1.41], "Δ": [1.61, 1.61, 1.57], "L": [1.7, 1.7, 1.6, 1.6]}, "splitting_of_top_two_valence_bands_from_its_parents_under_this_strain_eV": 0.058, "small_cells_own_highest_level_above_the_valence_edge_eV": 0.014, "structure_before_relaxing": {"cell_A": [[8.323, 0.0, 0.0], [0.0, 11.77, 0.0], [0.0, 0.0, 8.459]], "symbols": ["Cd", "S", "Cd", "Se", "Mg", "Se", "Cd", "Se", "Mg", "S", "Cd", "Se", "Mg", "Se", "Mg", "S", "Cd", "Se", "Mg", "Se", "Cd", "Se", "Mg", "Se", "Cd", "S", "Mg", "Se", "Mg", "Se", "Mg", "Se"], "positions_A": [[0.0, 0.0, 1.057], [0.0, 1.471, 3.172], [2.081, 2.942, 3.172], [2.081, 4.414, 1.057], [0.0, 0.0, 5.287], [0.0, 1.471, 7.401], [2.081, 2.942, 7.401], [2.081, 4.414, 5.287], [0.0, 5.885, 1.057], [0.0, 7.356, 3.172], [2.081, 8.828, 3.172], [2.081, 10.299, 1.057], [0.0, 5.885, 5.287], [0.0, 7.356, 7.401], [2.081, 8.828, 7.401], [2.081, 10.299, 5.287], [4.161, 0.0, 1.057], [4.161, 1.471, 3.172], [6.242, 2.942, 3.172], [6.242, 4.414, 1.057], [4.161, 0.0, 5.287], [4.161, 1.471, 7.401], [6.242, 2.942, 7.401], [6.242, 4.414, 5.287], [4.161, 5.885, 1.057], [4.161, 7.356, 3.172], [6.242, 8.828, 3.172], [6.242, 10.299, 1.057], [4.161, 5.885, 5.287], [4.161, 7.356, 7.401], [6.242, 8.828, 7.401], [6.242, 10.299, 5.287]]}, "structure_after_relaxing": {"cell_A": [[8.323, 0.0, 0.0], [0.0, 11.77, 0.0], [0.0, 0.0, 8.488]], "symbols": ["Cd", "S", "Cd", "Se", "Mg", "Se", "Cd", "Se", "Mg", "S", "Cd", "Se", "Mg", "Se", "Mg", "S", "Cd", "Se", "Mg", "Se", "Cd", "Se", "Mg", "Se", "Cd", "S", "Mg", "Se", "Mg", "Se", "Mg", "Se"], "positions_A": [[-0.026, 0.039, 1.109], [-0.041, 1.425, 3.249], [2.014, 2.923, 3.189], [2.032, 4.5, 1.088], [0.062, -0.021, 5.23], [-0.063, 1.431, 7.352], [2.04, 3.015, 7.409], [2.046, 4.539, 5.265], [-0.002, 6.02, 1.131], [-0.059, 7.318, 3.211], [2.064, 8.759, 3.266], [2.06, 10.202, 1.05], [-0.055, 5.969, 5.261], [0.007, 7.355, 7.421], [2.067, 8.874, 7.35], [2.017, 10.273, 5.33], [4.177, -0.023, 1.065], [4.218, 1.498, 3.198], [6.344, 2.921, 3.198], [6.34, 4.388, 1.085], [4.137, -0.085, 5.297], [4.191, 1.499, 7.41], [6.245, 3.002, 7.412], [6.239, 4.422, 5.278], [4.216, 5.966, 1.107], [4.206, 7.362, 3.253], [6.244, 8.712, 3.224], [6.253, 10.14, 1.104], [4.173, 5.925, 5.232], [4.15, 7.389, 7.348], [6.247, 8.826, 7.413], [6.327, 10.221, 5.279]]}}, "second_layer": {"material": "In0.5625Al0.4375As", "cell": "one special quasirandom structure of 32 atoms", "unstrained_a_by_Vegards_law_A": 5.902, "mean_strain_in_plane_percent": -0.29, "strain_along_growth_axis_percent": -0.04, "mean_tensile_stress_in_plane_GPa": -0.3, "mean_bond_lengths_A": {"Al–As": 2.467, "In–As": 2.62}, "band_gap_eV": {"HSE06": 1.397, "HSE06 with spin–orbit coupling": 1.299}, "HSE06_valleys_above_conduction_edge_eV": {"Γ": [0.0], "X": [0.71, 0.72, 0.59], "L": [0.66, 0.67, 0.65, 0.65], "Δ": [0.79, 0.79, 0.68]}, "splitting_of_top_two_valence_bands_from_its_parents_under_this_strain_eV": 0.023, "small_cells_own_highest_level_above_the_valence_edge_eV": 0.017, "structure_before_relaxing": {"cell_A": [[8.323, 0.0, 0.0], [0.0, 11.77, 0.0], [0.0, 0.0, 8.361]], "symbols": ["In", "As", "In", "As", "In", "As", "Al", "As", "In", "As", "In", "As", "In", "As", "In", "As", "In", "As", "Al", "As", "Al", "As", "Al", "As", "Al", "As", "In", "As", "Al", "As", "Al", "As"], "positions_A": [[0.0, 0.0, 1.045], [0.0, 1.471, 3.135], [2.081, 2.942, 3.135], [2.081, 4.414, 1.045], [0.0, 0.0, 5.226], [0.0, 1.471, 7.316], [2.081, 2.942, 7.316], [2.081, 4.414, 5.226], [0.0, 5.885, 1.045], [0.0, 7.356, 3.135], [2.081, 8.828, 3.135], [2.081, 10.299, 1.045], [0.0, 5.885, 5.226], [0.0, 7.356, 7.316], [2.081, 8.828, 7.316], [2.081, 10.299, 5.226], [4.161, 0.0, 1.045], [4.161, 1.471, 3.135], [6.242, 2.942, 3.135], [6.242, 4.414, 1.045], [4.161, 0.0, 5.226], [4.161, 1.471, 7.316], [6.242, 2.942, 7.316], [6.242, 4.414, 5.226], [4.161, 5.885, 1.045], [4.161, 7.356, 3.135], [6.242, 8.828, 3.135], [6.242, 10.299, 1.045], [4.161, 5.885, 5.226], [4.161, 7.356, 7.316], [6.242, 8.828, 7.316], [6.242, 10.299, 5.226]]}, "structure_after_relaxing": {"cell_A": [[8.323, 0.0, 0.0], [0.0, 11.77, 0.0], [0.0, 0.0, 8.343]], "symbols": ["In", "As", "In", "As", "In", "As", "Al", "As", "In", "As", "In", "As", "In", "As", "In", "As", "In", "As", "Al", "As", "Al", "As", "Al", "As", "Al", "As", "In", "As", "Al", "As", "Al", "As"], "positions_A": [[-0.042, 0.061, 1.005], [-0.106, 1.588, 3.129], [2.132, 2.971, 3.144], [2.187, 4.411, 0.933], [-0.037, 0.055, 5.251], [0.0, 1.701, 7.298], [2.129, 2.975, 7.284], [2.178, 4.438, 5.325], [-0.038, 5.828, 1.003], [0.004, 7.328, 3.135], [2.144, 8.802, 3.153], [2.085, 10.326, 1.046], [-0.036, 5.832, 5.25], [-0.102, 7.444, 7.288], [2.141, 8.802, 7.281], [2.187, 10.415, 5.217], [4.195, 0.058, 1.008], [4.275, 1.447, 3.228], [6.193, 2.963, 3.144], [6.127, 4.298, 1.042], [4.194, 0.048, 5.249], [4.163, 1.561, 7.199], [6.195, 2.969, 7.284], [6.14, 4.324, 5.215], [4.194, 5.827, 1.011], [4.165, 7.125, 3.13], [6.185, 8.802, 3.151], [6.227, 10.209, 0.936], [4.195, 5.831, 5.246], [4.277, 7.24, 7.299], [6.191, 8.801, 7.284], [6.128, 10.299, 5.328]]}}, "superlattice_before_relaxing": {"cell_A": [[8.323, 0.0, 0.0], [0.0, 11.77, 0.0], [0.0, 0.0, 33.663]], "symbols": ["Cd", "S", "Cd", "Se", "Mg", "Se", "Cd", "Se", "Mg", "S", "Cd", "Se", "Mg", "Se", "Mg", "S", "Cd", "Se", "Mg", "Se", "Cd", "Se", "Mg", "Se", "Cd", "S", "Mg", "Se", "Mg", "Se", "Mg", "Se", "Cd", "S", "Cd", "Se", "Mg", "Se", "Cd", "Se", "Mg", "S", "Cd", "Se", "Mg", "Se", "Mg", "S", "Cd", "Se", "Mg", "Se", "Cd", "Se", "Mg", "Se", "Cd", "S", "Mg", "Se", "Mg", "Se", "Mg", "Se", "In", "As", "In", "As", "In", "As", "Al", "As", "In", "As", "In", "As", "In", "As", "In", "As", "In", "As", "Al", "As", "Al", "As", "Al", "As", "Al", "As", "In", "As", "Al", "As", "Al", "As", "In", "As", "In", "As", "In", "As", "Al", "As", "In", "As", "In", "As", "In", "As", "In", "As", "In", "As", "Al", "As", "Al", "As", "Al", "As", "Al", "As", "In", "As", "Al", "As", "Al", "As"], "positions_A": [[8.297, 0.039, 1.109], [8.282, 1.425, 3.249], [2.014, 2.923, 3.189], [2.032, 4.5, 1.088], [0.062, 11.749, 5.23], [8.26, 1.431, 7.352], [2.04, 3.015, 7.409], [2.046, 4.539, 5.265], [8.32, 6.02, 1.131], [8.264, 7.318, 3.211], [2.064, 8.759, 3.266], [2.06, 10.202, 1.05], [8.267, 5.969, 5.261], [0.007, 7.355, 7.421], [2.067, 8.874, 7.35], [2.017, 10.273, 5.33], [4.177, 11.747, 1.065], [4.218, 1.498, 3.198], [6.344, 2.921, 3.198], [6.34, 4.388, 1.085], [4.137, 11.685, 5.297], [4.191, 1.499, 7.41], [6.245, 3.002, 7.412], [6.239, 4.422, 5.278], [4.216, 5.966, 1.107], [4.206, 7.362, 3.253], [6.244, 8.712, 3.224], [6.253, 10.14, 1.104], [4.173, 5.925, 5.232], [4.15, 7.389, 7.348], [6.247, 8.826, 7.413], [6.327, 10.221, 5.279], [8.297, 0.039, 9.598], [8.282, 1.425, 11.737], [2.014, 2.923, 11.677], [2.032, 4.5, 9.577], [0.062, 11.749, 13.718], [8.26, 1.431, 15.84], [2.04, 3.015, 15.897], [2.046, 4.539, 13.753], [8.32, 6.02, 9.619], [8.264, 7.318, 11.699], [2.064, 8.759, 11.754], [2.06, 10.202, 9.539], [8.267, 5.969, 13.75], [0.007, 7.355, 15.909], [2.067, 8.874, 15.838], [2.017, 10.273, 13.818], [4.177, 11.747, 9.553], [4.218, 1.498, 11.686], [6.344, 2.921, 11.687], [6.34, 4.388, 9.573], [4.137, 11.685, 13.785], [4.191, 1.499, 15.899], [6.245, 3.002, 15.901], [6.239, 4.422, 13.766], [4.216, 5.966, 9.595], [4.206, 7.362, 11.741], [6.244, 8.712, 11.712], [6.253, 10.14, 9.592], [4.173, 5.925, 13.72], [4.15, 7.389, 15.837], [6.247, 8.826, 15.901], [6.327, 10.221, 13.768], [8.281, 0.061, 17.981], [8.217, 1.588, 20.105], [2.132, 2.971, 20.12], [2.187, 4.411, 17.909], [8.285, 0.055, 22.227], [0.0, 1.701, 24.274], [2.129, 2.975, 24.261], [2.178, 4.438, 22.302], [8.285, 5.828, 17.98], [0.004, 7.328, 20.112], [2.144, 8.802, 20.129], [2.085, 10.326, 18.022], [8.286, 5.832, 22.226], [8.22, 7.444, 24.265], [2.141, 8.802, 24.257], [2.187, 10.415, 22.193], [4.195, 0.058, 17.984], [4.275, 1.447, 20.205], [6.193, 2.963, 20.121], [6.127, 4.298, 18.018], [4.194, 0.048, 22.226], [4.163, 1.561, 24.176], [6.195, 2.969, 24.261], [6.14, 4.324, 22.191], [4.194, 5.827, 17.988], [4.165, 7.125, 20.106], [6.185, 8.802, 20.128], [6.227, 10.209, 17.913], [4.195, 5.831, 22.222], [4.277, 7.24, 24.275], [6.191, 8.801, 24.26], [6.128, 10.299, 22.305], [8.281, 0.061, 26.325], [8.217, 1.588, 28.448], [2.132, 2.971, 28.464], [2.187, 4.411, 26.253], [8.285, 0.055, 30.571], [0.0, 1.701, 32.617], [2.129, 2.975, 32.604], [2.178, 4.438, 30.645], [8.285, 5.828, 26.323], [0.004, 7.328, 28.455], [2.144, 8.802, 28.473], [2.085, 10.326, 26.366], [8.286, 5.832, 30.569], [8.22, 7.444, 32.608], [2.141, 8.802, 32.6], [2.187, 10.415, 30.537], [4.195, 0.058, 26.328], [4.275, 1.447, 28.548], [6.193, 2.963, 28.464], [6.127, 4.298, 26.362], [4.194, 0.048, 30.569], [4.163, 1.561, 32.519], [6.195, 2.969, 32.604], [6.14, 4.324, 30.534], [4.194, 5.827, 26.331], [4.165, 7.125, 28.45], [6.185, 8.802, 28.471], [6.227, 10.209, 26.256], [4.195, 5.831, 30.566], [4.277, 7.24, 32.619], [6.191, 8.801, 32.604], [6.128, 10.299, 30.648]]}, "superlattice_after_relaxing": {"cell_A": [[8.323, 0.0, 0.0], [0.0, 11.77, 0.0], [0.0, 0.0, 33.663]], "symbols": ["Cd", "S", "Cd", "Se", "Mg", "Se", "Cd", "Se", "Mg", "S", "Cd", "Se", "Mg", "Se", "Mg", "S", "Cd", "Se", "Mg", "Se", "Cd", "Se", "Mg", "Se", "Cd", "S", "Mg", "Se", "Mg", "Se", "Mg", "Se", "Cd", "S", "Cd", "Se", "Mg", "Se", "Cd", "Se", "Mg", "S", "Cd", "Se", "Mg", "Se", "Mg", "S", "Cd", "Se", "Mg", "Se", "Cd", "Se", "Mg", "Se", "Cd", "S", "Mg", "Se", "Mg", "Se", "Mg", "Se", "In", "As", "In", "As", "In", "As", "Al", "As", "In", "As", "In", "As", "In", "As", "In", "As", "In", "As", "Al", "As", "Al", "As", "Al", "As", "Al", "As", "In", "As", "Al", "As", "Al", "As", "In", "As", "In", "As", "In", "As", "Al", "As", "In", "As", "In", "As", "In", "As", "In", "As", "In", "As", "Al", "As", "Al", "As", "Al", "As", "Al", "As", "In", "As", "Al", "As", "Al", "As"], "positions_A": [[8.29, 0.09, 1.017], [8.26, 1.32, 3.282], [2.007, 2.789, 3.151], [2.053, 4.351, 0.982], [0.046, 11.62, 5.231], [8.263, 1.321, 7.335], [2.05, 2.906, 7.355], [2.068, 4.44, 5.204], [8.294, 5.881, 1.113], [8.259, 7.18, 3.188], [2.061, 8.633, 3.272], [2.067, 10.225, 1.159], [8.282, 5.852, 5.239], [0.002, 7.225, 7.394], [2.056, 8.74, 7.338], [2.002, 10.146, 5.337], [4.175, 11.809, 0.911], [4.212, 1.372, 3.194], [6.319, 2.784, 3.197], [6.285, 4.248, 1.036], [4.131, 11.551, 5.285], [4.206, 1.391, 7.382], [6.259, 2.898, 7.376], [6.248, 4.322, 5.242], [4.206, 5.956, 0.985], [4.21, 7.238, 3.216], [6.246, 8.587, 3.132], [6.234, 10.108, 1.03], [4.194, 5.834, 5.214], [4.153, 7.274, 7.343], [6.258, 8.708, 7.359], [6.322, 10.079, 5.206], [8.291, -0.069, 9.588], [8.267, 1.307, 11.737], [2.006, 2.807, 11.661], [2.017, 4.375, 9.544], [0.055, 11.618, 13.708], [8.287, 1.399, 15.769], [2.07, 3.012, 15.949], [2.07, 4.446, 13.716], [8.293, 5.874, 9.575], [8.256, 7.203, 11.632], [2.062, 8.637, 11.708], [2.058, 10.093, 9.507], [8.289, 5.846, 13.661], [0.008, 7.262, 15.806], [2.078, 8.775, 15.821], [2.013, 10.133, 13.782], [4.176, 11.645, 9.533], [4.21, 1.372, 11.687], [6.326, 2.8, 11.676], [6.315, 4.255, 9.555], [4.132, 11.55, 13.788], [4.203, 1.435, 15.851], [6.254, 2.95, 15.891], [6.252, 4.329, 13.731], [4.198, 5.852, 9.604], [4.213, 7.249, 11.765], [6.245, 8.599, 11.651], [6.249, 10.025, 9.538], [4.193, 5.822, 13.753], [4.164, 7.211, 15.988], [6.251, 8.729, 15.885], [6.321, 10.079, 13.726], [8.301, 0.036, 18.077], [8.22, 1.709, 20.086], [2.137, 3.082, 20.192], [2.186, 4.537, 18.029], [8.287, 0.179, 22.225], [0.002, 1.814, 24.286], [2.125, 3.095, 24.309], [2.178, 4.559, 22.359], [8.277, 5.868, 18.108], [-0.001, 7.489, 20.137], [2.151, 8.95, 20.087], [2.088, 10.32, 17.875], [8.285, 5.952, 22.234], [8.22, 7.555, 24.287], [2.139, 8.918, 24.258], [2.187, 10.532, 22.187], [4.182, 0.037, 18.11], [4.277, 1.56, 20.232], [6.191, 3.095, 20.139], [6.115, 4.397, 18.054], [4.19, 0.171, 22.26], [4.16, 1.683, 24.208], [6.2, 3.085, 24.292], [6.142, 4.433, 22.223], [4.191, 5.902, 18.095], [4.165, 7.265, 20.152], [6.175, 8.95, 20.179], [6.235, 10.262, 17.933], [4.198, 5.947, 22.246], [4.281, 7.361, 24.289], [6.197, 8.92, 24.3], [6.127, 10.431, 22.359], [8.282, 0.169, 26.336], [8.221, 1.709, 28.454], [2.137, 3.087, 28.503], [2.188, 4.53, 26.296], [8.288, 0.182, 30.574], [0.006, 1.741, 32.673], [2.108, 3.025, 32.6], [2.177, 4.55, 30.693], [8.288, 5.951, 26.361], [0.009, 7.435, 28.512], [2.147, 8.915, 28.503], [2.086, 10.43, 26.383], [8.286, 5.959, 30.649], [8.205, 7.477, 32.758], [2.084, 8.847, 32.55], [2.186, 10.548, 30.568], [4.193, 0.167, 26.35], [4.28, 1.559, 28.566], [6.197, 3.079, 28.484], [6.129, 4.419, 26.387], [4.201, 0.18, 30.599], [4.166, 1.657, 32.557], [6.227, 3.012, 32.578], [6.149, 4.432, 30.561], [4.195, 5.945, 26.335], [4.168, 7.235, 28.445], [6.191, 8.911, 28.519], [6.228, 10.317, 26.302], [4.198, 5.938, 30.55], [4.283, 7.421, 32.506], [6.237, 8.888, 32.591], [6.141, 10.432, 30.685]]}, "run_times": ["r²SCAN+rVV10 relaxation of a strained layer in VASP, 2 runs (32 atoms): 1,722 to 5,299 s each on 16 vCPUs (AMD EPYC, Intel Xeon).", "r²SCAN and HSE06 levels of a strained layer in VASP, 2 runs (32 atoms): 1,414 to 1,990 s each on 16 vCPUs (AMD EPYC).", "r²SCAN levels of a strained layer, without and with spin–orbit coupling, in VASP, 2 runs (32 atoms): 425 to 612 s each on 16 vCPUs (AMD EPYC, Intel Xeon).", "r²SCAN relaxation of the superlattice in VASP, 3 runs (128 atoms): 3,613 to 6,111 s each on 60 vCPUs (AMD EPYC)."]}